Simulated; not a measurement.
{"formula": "LaNiIrSn2", "space_group": "P4/nmm", "property": "Mössbauer parameters", "of": {"nucleus": "119Sn"}, "method": {"name": "r²SCAN", "program": "dft", "known_error": "In our tests its isomer shifts missed 27 measured ones by 0.12 mm/s on average, and its splittings were typically a quarter off, and too large for tin(II)."}, "notes": ["The parameters are for atoms at rest. Velocities are for the γ ray of 23.87 keV. The splitting has the sign of eQVzz, for the excited level's tabulated quadrupole moment Q of −132 mb (Stone, IAEA, INDC(NDS)-0833, 2021). A site's number counts its element's sites in the structure's order.", "The isomer shift is against CaSnO₃ or SnO₂, from the density at the nucleus by a straight line that is fitted to the measured shifts of 27 sites. How well it ranks similar crystals hasn't been tested.", "Spin–orbit coupling is left out, which can move the gradients at and beside Ir and Sn. In our tests it moved some heavy elements' by next to nothing, and Bi's in Bi₂Se₃ by over half."], "structure": {"origin_choice": 2, "cell": {"a": 4.45, "c": 10.521}, "sites": [["La", "2c", 0.25, 0.25, 0.247], ["Ni", "2c", 0.25, 0.25, 0.6234], ["Ir", "2a", 0.75, 0.25, 0], ["Sn", "2b", 0.75, 0.25, 0.5], ["Sn", "2c", 0.25, 0.25, 0.8619]], "relaxed_in": "r²SCAN", "starting_structure": "a calculated one from the Open Quantum Materials Database"}, "values": {"sites": {"Sn1": {"isomer_shift_mm_per_s": 1.69, "quadrupole_splitting_mm_per_s": 1.08, "Vzz_1e21_V_per_m2": -13.0, "asymmetry": 0, "Vzz_axis": "along c"}, "Sn2": {"isomer_shift_mm_per_s": 1.57, "quadrupole_splitting_mm_per_s": 0.44, "Vzz_1e21_V_per_m2": -5.33, "asymmetry": 0, "Vzz_axis": "along c (towards a neighbouring Ni)"}}, "mean_isomer_shift_mm_per_s": 1.63}, "ground_state": {"method": "r²SCAN", "program": "dft", "energy_above_hull_meV_per_atom": 0, "magnetic_order": "none"}, "notes_on_the_results": {"notes": ["By Löwdin's projections, Sn1's valence shell holds 1.39 s and 2.93 p electrons, of which the p orbital along the axis of Vzz holds 1.11 electrons, and the two across it 0.91 each on average; Sn2's valence shell holds 1.36 s and 2.91 p electrons, of which the p orbital along the axis of Vzz holds 1.00 electrons, and the two across it 0.95 each on average. These counts move charge from anions to cations, so they compare only between sites with like neighbours, and to about 0.03 electron. In our tests such counts followed large changes of a gradient, but not always those of about 10%. In a few test crystals an s electron was worth about +3.6 mm/s of shift, and a p electron −0.4."]}, "run_times": {"this_property": ["r²SCAN single point with electric field gradients (10 atoms, 1,960 k-points): 19 s on 16 vCPUs (AMD EPYC).", "r²SCAN single point with electric field gradients (10 atoms, 864 k-points): 43 s on 4 vCPUs (AMD EPYC).", "r²SCAN single point (10 atoms, 432 k-points): 38 s on 4 vCPUs (AMD EPYC).", "Together these used 10 vCPU-minutes."]}}